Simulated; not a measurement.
{"formula": "Sr2MgAl", "space_group": "Fm-3m", "property": "Bader charges", "method": {"name": "r²SCAN, with Bader's analysis of the density", "program": "our DFT code", "known_error": "In our tests on over 100 crystals, our DFT code's and VASP's mean charges of an element differed by 0.01 e in the median, and by about 0.3 e at most, in perchlorates, where our DFT code's match a calculation with all the electrons."}, "notes": ["A Bader charge is not an oxidation state: in a salt it's usually smaller, and in an alloy it also counts how the atoms share the space.", "Our own script averages the atoms' charges, and gives any maximum of the density on a bond between two like atoms of a non-metal or metalloid to those atoms.", "Electrons between the atoms, as in an electride, count as an atom's unless the density has a maximum there."], "structure": {"cell": {"a": 8.102}, "sites": [["Sr", "8c", 0.25, 0.25, 0.25], ["Mg", "4a", 0, 0, 0], ["Al", "4b", 0.5, 0.5, 0.5]], "relaxed_in": "r²SCAN", "starting_structure": "a calculated one from the Alexandria database"}, "values": {"mean_charges_e": {"Sr": 1.2, "Mg": -0.54, "Al": -1.86}, "mean_basin_volumes_Å3": {"Sr": 23.2, "Mg": 36.0, "Al": 50.6}}, "ground_state": {"method": "r²SCAN", "program": "our DFT code", "energy_above_hull_meV_per_atom": 82, "magnetic_order": "none"}, "run_times": {"this_property": ["Our DFT code, r²SCAN single point with Bader charges (4 atoms, 12×12×12 k-mesh): 8 s on 4 vCPUs (AMD EPYC)."]}}